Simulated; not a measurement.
{"formula": "Ca2CoPdN", "space_group": "P4/mmm", "property": "electric field gradients and quadrupole couplings", "method": {"name": "r²SCAN", "program": "dft", "known_error": "In our tests on 74 crystals, none a known magnet or with a U, 83 quadrupole couplings lay typically 10% from the measured ones, but small ones can be far off, and in four salts with nearly degenerate d orbitals Fe's Mössbauer splittings were mostly 1.6 to 3 times too large."}, "notes": ["The gradients are for atoms at rest. Vzz is the tensor's principal value of largest size. A coupling is the size of eQVzz/h, for the isotope's tabulated quadrupole moment Q (Stone, IAEA, INDC(NDS)-0833, 2021).", "The gradients are those of the magnetic state, whose order, uneven filling of the orbitals or slight distortion can give a site a gradient or an asymmetry that the structure's symmetry forbids. Where it makes a site's atoms differ, the largest is given. An NQR line leaves out the hyperfine field of that order, which would split it.", "The remaining notes are on the crystal's structure and ground state.", "r²SCAN can give a metal moments that are too large, or that the real one lacks, and can choose the wrong order.", "r²SCAN puts the magnetic metals Cr, Fe and Co too low in energy beside many of their compounds, so this crystal's energy above the hull may be too high."], "caution": "Some of these results are doubtful; see the notes after them.", "structure": {"cell": {"a": 4.994, "c": 3.537}, "sites": [["Ca", "2e", 0, 0.5, 0.5], ["Co", "1a", 0, 0, 0], ["Pd", "1c", 0.5, 0.5, 0], ["N", "1b", 0, 0, 0.5]], "relaxed_in": "r²SCAN", "starting_structure": "a calculated one from the Alexandria database"}, "values": {"sites": {"Ca": {"Vzz_1e21_V_per_m2": -4.3, "asymmetry": 0.3, "isotope": "43Ca", "quadrupole_coupling_size_MHz": 4.24, "highest_NQR_line_MHz": 0.901}, "Co": {"Vzz_1e21_V_per_m2": -0.31, "asymmetry": 0.19, "Vzz_axis": "along c (towards a neighbouring N)", "isotope": "59Co", "quadrupole_coupling_size_MHz": 3.14, "highest_NQR_line_MHz": 0.671}, "Pd": {"Vzz_1e21_V_per_m2": null}, "N": {"Vzz_1e21_V_per_m2": -2.29, "asymmetry": 0.01, "isotope": "14N", "quadrupole_coupling_size_MHz": 1.13, "highest_NQR_line_MHz": 0.851}}}, "ground_state": {"method": "r²SCAN", "program": "dft", "energy_above_hull_meV_per_atom": 42, "magnetic_order": "antiferromagnetic"}, "notes_on_the_results": {"notes": ["In 10²¹ V/m², Vzz comes out as −2.43 (asymmetry 0.10) at Pd. That isn't given as a value, since it's what is left of large parts that cancel, on which our codes have disagreed.", "At Co, a coarser mesh of k-points changes the gradient by 9%.", "By Löwdin's projections, Co's d orbitals hold 7.66 electrons, and dxy + dx²−y² − (dxz + dyz)/2 − dz² is +0.97, with z along the axis of Vzz. These counts move charge from anions to cations, so they compare only between sites with like neighbours, and to about 0.03 electron. A positive imbalance makes Vzz more positive, but uneven p orbitals, which aren't counted, often outweigh it.", "At Ca and N, a coarser mesh of k-points may change the gradient by up to a quarter, or by 0.04 × 10²¹ V/m² where it is small.", "The remaining notes are on the crystal's structure and ground state.", "The ground state's bands, in r²SCAN, touch or overlap only slightly, and that functional can close a real gap."]}, "run_times": {"this_property": ["r²SCAN single point with electric field gradients, 2 runs (10 atoms, spin-polarised): 77 s (1,134 k-points) and 96 s (2,304 k-points) on 16 vCPUs (AMD EPYC).", "r²SCAN single point (10 atoms, 720 k-points, spin-polarised): 50 s on 16 vCPUs (AMD EPYC).", "Together these used 59 vCPU-minutes."]}}